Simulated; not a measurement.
{"formula": "PbMgIn2Br6", "space_group": "R3", "property": "effective masses", "method": {"name": "r²SCAN+rVV10 without spin–orbit coupling or phonons, as the bare bands' conductivity masses, averaged over each edge's carriers at 300 K", "program": "The DFT code and BoltzTraP2 26.3.1", "known_error": "Without spin–orbit coupling, masses in compounds of Tl, Pb, Bi, Po or At can be far off, and in our tests on two lead chalcogenides were about four times the measured ones or more."}, "notes": ["A carrier's mass is the harmonic mean over directions.", "The distance to the next band is the least at one k-point, among the states within 0.1 eV of the edge.", "Spin–orbit coupling on its heavy atoms can change the masses markedly.", "Coordinates of k are in the reciprocal axes of the conventional cell.", "The remaining notes are on the crystal's structure and ground state.", "Without spin–orbit coupling, the gap in r²SCAN+rVV10 of a halide of Tl or Pb is typically about 10% too narrow.", "With spin–orbit coupling a gap in r²SCAN+rVV10 is usually too narrow, so it needn't be nearer the real one than the gap without."], "caution": "Some of these results are doubtful; see the notes after them.", "values": {"electron_mass_mₑ": 0.93, "electron_masses_by_direction_mₑ": {"in the ab plane": 1.0, "along c": 0.77}, "electron_density_of_states_mass_mₑ": 1.5, "effective_density_of_conduction_states_at_300_K_per_cm3": 4.4e+19, "conduction_bottom_at": "zone-boundary point k = (0, 0, 1.5)", "distance_to_the_next_conduction_band_eV": 0.49, "hole_mass_mₑ": 2.3, "hole_masses_by_direction_mₑ": {"in the ab plane": 4.4, "along c": 1.2}, "hole_density_of_states_mass_mₑ": 2.9, "effective_density_of_valence_states_at_300_K_per_cm3": 1.2e+20, "valence_top_at": "zone-boundary point k = (0, 0, 1.5)", "distance_to_the_next_valence_band_eV": 0.12}, "structure": {"cell": {"a": 7.846, "c": 18.437}, "sites": [["Pb", "3a", 0, 0, 0], ["Mg", "3a", 0, 0, 0.4986], ["In", "3a", 0, 0, 0.2717], ["In", "3a", 0, 0, 0.7713], ["Br", "9b", 0.017, 0.424, 0.2408], ["Br", "9b", 0.094, 0.7242, 0.0771]], "relaxed_in": "r²SCAN+rVV10", "starting_structure": "a calculated one from the Alexandria database"}, "ground_state": {"method": "r²SCAN+rVV10", "program": "dft", "energy_above_hull_meV_per_atom": 67, "magnetic_order": "none"}, "notes_on_the_results": {"notes": ["HSE06 puts the conduction bottom at zone-boundary point k = (0.5, 0, 0.5), so the electrons' masses may differ from these."]}, "run_times": {"this_property": ["r²SCAN+rVV10 single point with band energies (10 atoms, 3×3×3 k-mesh, bands at 30 k-points): 16 s on 4 vCPUs (Intel Xeon).", "r²SCAN+rVV10 single point with band energies, 4 runs (10 atoms, 3×3×3 k-mesh): from 12 s to 23 s (both of those: bands at 320 k-points) on 16 vCPUs, summing to 69 s.", "BoltzTraP2, band interpolation and Boltzmann transport (10 atoms, 4 bands, 477 irreducible k-points): 3 s on 4 vCPUs (AMD EPYC).", "Together these used 20 vCPU-minutes."]}}